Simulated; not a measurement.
{"formula": "V12Al3Sb", "space_group": "Pmmm", "property": "electric field gradients and quadrupole couplings", "method": {"name": "r²SCAN", "program": "dft", "known_error": "In our tests on 74 crystals, none a known magnet or with a U, 83 quadrupole couplings lay typically 10% from the measured ones, but small ones can be far off, and in four salts with nearly degenerate d orbitals Fe's Mössbauer splittings were mostly 1.6 to 3 times too large."}, "notes": ["The gradients are for atoms at rest. Vzz is the tensor's principal value of largest size. A coupling is the size of eQVzz/h, for the isotope's tabulated quadrupole moment Q (Stone, IAEA, INDC(NDS)-0833, 2021). A site's number counts its element's sites in the structure's order.", "Spin–orbit coupling is left out, which can move the gradients at and beside Sb. In our tests it moved some heavy elements' by next to nothing, and Bi's in Bi₂Se₃ by over half.", "The remaining notes are on the crystal's structure and ground state.", "r²SCAN can give a metal moments that are too large, or that the real one lacks, and can choose the wrong order."], "caution": "Some of these results are doubtful; see the notes after them.", "structure": {"cell": {"a": 4.859, "b": 4.823, "c": 9.643}, "sites": [["V", "2i", 0.253, 0, 0], ["V", "2j", 0.2353, 0, 0.5], ["V", "2r", 0, 0.5, 0.1201], ["V", "2r", 0, 0.5, 0.3689], ["V", "4v", 0.5, 0.2441, 0.2438], ["Al", "1f", 0.5, 0.5, 0], ["Al", "2q", 0, 0, 0.2493], ["Sb", "1h", 0.5, 0.5, 0.5]], "relaxed_in": "r²SCAN", "starting_structure": "a calculated one from the Alexandria database"}, "values": {"sites": {"V1": {"Vzz_1e21_V_per_m2": -1.71, "asymmetry": 0.99, "isotope": "51V", "quadrupole_coupling_size_MHz": 2.15, "highest_NQR_line_MHz": 0.413}, "V2": {"Vzz_1e21_V_per_m2": -2.41, "asymmetry": 0.17, "isotope": "51V", "quadrupole_coupling_size_MHz": 3.03, "highest_NQR_line_MHz": 0.646}, "V3": {"Vzz_1e21_V_per_m2": 4.25, "asymmetry": 0.4, "isotope": "51V", "quadrupole_coupling_size_MHz": 5.35, "highest_NQR_line_MHz": 1.13}, "V4": {"Vzz_1e21_V_per_m2": -2.18, "asymmetry": 0.89, "isotope": "51V", "quadrupole_coupling_size_MHz": 2.74, "highest_NQR_line_MHz": 0.538}, "V5": {"Vzz_1e21_V_per_m2": 2.22, "asymmetry": 0.81, "isotope": "51V", "quadrupole_coupling_size_MHz": 2.79, "highest_NQR_line_MHz": 0.555}, "Al1": {"Vzz_1e21_V_per_m2": -0.29, "asymmetry": 0.69, "isotope": "27Al", "quadrupole_coupling_size_MHz": 1.02, "highest_NQR_line_MHz": 0.284}, "Al2": {"Vzz_1e21_V_per_m2": -0.24, "asymmetry": 0.83, "isotope": "27Al", "quadrupole_coupling_size_MHz": 0.856, "highest_NQR_line_MHz": 0.233}, "Sb": {"Vzz_1e21_V_per_m2": 2.05, "asymmetry": 0.71, "Vzz_axis": "at 63° to its shortest bond (to V)", "isotope": "121Sb", "quadrupole_coupling_size_MHz": 27.0, "highest_NQR_line_MHz": 7.49}}}, "ground_state": {"method": "r²SCAN", "program": "dft", "energy_above_hull_meV_per_atom": 84, "magnetic_order": "ferrimagnetic", "kind_of_order_is_decided_in_this_method": false}, "notes_on_the_results": {"notes": ["By Löwdin's projections, Sb's p orbital along the axis of Vzz holds 1.27 electrons, and the two across it 1.28 each on average. These counts move charge from anions to cations, so they compare only between sites with like neighbours, and to about 0.03 electron. In our tests an imbalance of under 0.2 electron followed the gradient poorly.", "At V1, V2, V3, V4, V5, Al1 and Al2, a coarser mesh of k-points may change the gradient by up to a quarter, or by 0.04 × 10²¹ V/m² where it is small.", "The gradients are those of the magnetic state, whose order, uneven filling of the orbitals or slight distortion can give a site a gradient or an asymmetry that the structure's symmetry forbids. Where it makes a site's atoms differ, the largest is given. Vzz runs from −1.71 to +1.65 at V1 and from −2.09 to +2.22 at V5. An NQR line leaves out the hyperfine field of that order, which would split it.", "Where the asymmetry is near 1, Vzz's sign and axis say little.", "The remaining notes are on the crystal's structure and ground state.", "The magnetic order is undecided, since the lowest states are too close to rank with confidence.", "In its magnetic order, a distortion strains the crystal by up to 0.9% and shifts atoms by up to 0.06 Å, which is averaged out in the structure that is given."]}, "run_times": {"this_property": ["r²SCAN single point with electric field gradients, 2 runs (16 atoms, spin-polarised): 3.6 min (384 k-points) and 6.8 min (858 k-points) on 16 vCPUs (AMD EPYC).", "r²SCAN single point (16 atoms, 384 k-points, spin-polarised): 4.0 min on 16 vCPUs (AMD EPYC).", "Together these used 3.8 vCPU-hours."]}}